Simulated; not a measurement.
{"formula": "Dy2Mo3Si4", "space_group": "P2_1/c", "property": "orbital make-up of the electronic states", "method": {"name": "r²SCAN, with Löwdin's projections of the states", "program": "our DFT code", "known_error": "In our tests on 61 crystals, our DFT code and VASP agreed within 0.05 eV on a centre and 1 point on a share nine times in ten, but another choice of orbitals often changes a share by 10 to 60% of itself, and typically moves a centre by 0.1 eV, or by 0.3 for an early metal's d and 0.7 for a metal's p."}, "notes": ["Our DFT code projects the states on free atoms' orbitals, made orthogonal by Löwdin's method, and our own script averages over energy, so counts and shares are approximate.", "A shell's centre is the mean energy of the middle 80% of its filled states, over all its element's atoms, and its marks are the means around their 10% and 90% points. Its count includes its share of the bonds, so a formally empty shell has one too.", "Energies are from the Fermi level, and states are counted down to −17 eV. A shell may have gaps between its marks, so its centre is a mean and needn't be a level. Weight in a distant band can pull a mark far out, and the centre too.", "Densities of states are of both spins, and are converged to about 5%, except beside narrow peaks and in dips. Those at the Fermi level are averaged over about 0.1 eV, so beside a steep edge they take in its tail.", "The rest of the states lies in shells that aren't named, such as most elements' outer s, or in no orbital, as between the atoms. Most metals' empty p shells aren't projected on, so their neighbours' counts and shares take in part of that weight.", "The d shell of Dy is wide enough to take in part of the neighbours' states, so its weight in the filled states and at the Fermi level can be too high.", "The remaining notes are on the crystal's structure and ground state.", "Dy is calculated as trivalent, with its 4f electrons held in the core, so their moment and levels are left out. Its PAW file is pslibrary's, regenerated with an added f projector that was set by agreement with VASP."], "caution": "The crystal's structure or ground state is in some doubt; see the notes after the results.", "values": {"filled_shells": {"Dy 5d": {"electrons_per_atom": 2.4, "centre_eV": -3.02, "lower_mark_eV": -7.9, "upper_mark_eV": -1.0}, "Mo 4d": {"electrons_per_atom": 5.4, "centre_eV": -2.6, "lower_mark_eV": -5.7, "upper_mark_eV": -0.7}, "Si 3p": {"electrons_per_atom": 2.7, "centre_eV": -3.58, "lower_mark_eV": -6.3, "upper_mark_eV": -1.7}}, "states_at_the_fermi_level_per_eV_per_atom": 0.33, "mean_states_per_eV_per_atom_in_ranges_from_the_fermi_level": {"−1.5 to 0 eV": 0.45, "−0.3 to 0 eV": 0.39, "0 to 0.3 eV": 0.46, "0 to 1.5 eV": 0.54}, "shares_at_the_fermi_level_percent": {"Mo 4d": 70, "Dy 5d": 14, "Si 3p": 10, "the rest": 6}, "states_at_the_fermi_level_per_eV_per_atom_of_its_element": {"Dy 5d": 0.21, "Mo 4d": 0.69, "Si 3p": 0.074}}, "structure": {"cell": {"a": 6.84, "b": 6.902, "c": 6.726, "beta": 108.89}, "sites": [["Dy", "4e", 0.3089, 0.1698, 0.4376], ["Mo", "2a", 0, 0, 0], ["Mo", "4e", 0.2498, 0.6628, 0.2513], ["Si", "4e", 0.0051, 0.6312, 0.8724], ["Si", "4e", 0.4099, 0.5451, 0.6313]], "relaxed_in": "r²SCAN", "starting_structure": "a calculated one from the Materials Project"}, "ground_state": {"method": "r²SCAN", "program": "our DFT code", "energy_above_hull_meV_per_atom": 5, "magnetic_order_without_4f_moments": "none"}, "notes_on_the_results": {"notes": ["Within 1.5 eV of the Fermi level the density of states, per eV and atom and averaged over about 0.1 eV, is highest (0.63) at the lower end of that range. Within 1.5 eV of the Fermi level it is lowest (0.23) at −0.60 eV.", "The remaining notes are on the crystal's structure and ground state.", "The crystal lies 5 meV per atom above another structure of this formula, one built by analogy with a form of Lu₂Mo₃Si₄, in space group Pnma."]}, "run_times": {"this_property": ["Our DFT code, r²SCAN single point with density of states (18 atoms, 180 k-points, 1,100-point k-mesh for the density of states): 58 s on 16 vCPUs (AMD EPYC)."]}}